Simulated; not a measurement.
{"formula": "CaSc2Co9", "space_group": "R-3m", "property": "electric field gradients and quadrupole couplings", "method": {"name": "r²SCAN", "program": "dft", "known_error": "In our tests on 74 crystals, none a known magnet or with a U, 83 quadrupole couplings lay typically 10% from the measured ones, but small ones can be far off, and in four salts with nearly degenerate d orbitals Fe's Mössbauer splittings were mostly 1.6 to 3 times too large."}, "notes": ["The gradients are for atoms at rest. Vzz is the tensor's principal value of largest size. A coupling is the size of eQVzz/h, for the isotope's tabulated quadrupole moment Q (Stone, IAEA, INDC(NDS)-0833, 2021). A site's number counts its element's sites in the structure's order.", "The gradients are those of the magnetic state, whose order, uneven filling of the orbitals or slight distortion can give a site a gradient or an asymmetry that the structure's symmetry forbids. Where it makes a site's atoms differ, the largest is given. An NQR line leaves out the hyperfine field of that order, which would split it.", "The remaining notes are on the crystal's structure and ground state.", "r²SCAN puts the magnetic metals Cr, Fe and Co too low in energy beside many of their compounds, so one that has been made can seem unstable, most of all where that element is among its competing phases.", "r²SCAN can give a metal moments that are too large, or that the real one lacks, and can choose the wrong order."], "caution": "Some of these results are doubtful; see the notes after them.", "values": {"sites": {"Ca": {"Vzz_1e21_V_per_m2": 2.6, "asymmetry": 0.0, "isotope": "43Ca", "quadrupole_coupling_size_MHz": 2.57, "highest_NQR_line_MHz": 0.55}, "Sc": {"Vzz_1e21_V_per_m2": 0.87, "asymmetry": 0.0, "Vzz_axis": "along c", "isotope": "45Sc", "quadrupole_coupling_size_MHz": 4.63, "highest_NQR_line_MHz": 0.992}, "Co1": {"Vzz_1e21_V_per_m2": -1.82, "asymmetry": 0.0, "isotope": "59Co", "quadrupole_coupling_size_MHz": 18.5, "highest_NQR_line_MHz": 3.97}, "Co2": {"Vzz_1e21_V_per_m2": -5.51, "asymmetry": 0.0, "isotope": "59Co", "quadrupole_coupling_size_MHz": 55.9, "highest_NQR_line_MHz": 12.0}, "Co3": {"Vzz_1e21_V_per_m2": -4.53, "asymmetry": 0.5, "isotope": "59Co", "quadrupole_coupling_size_MHz": 46.0, "highest_NQR_line_MHz": 9.61}}}, "structure": {"cell": {"a": 4.956, "c": 23.255}, "sites": [["Ca", "3a", 0, 0, 0], ["Sc", "6c", 0, 0, 0.1425], ["Co", "3b", 0, 0, 0.5], ["Co", "6c", 0, 0, 0.3334], ["Co", "18h", 0.1655, 0.8345, 0.2491]], "relaxed_in": "r²SCAN", "starting_structure": "a calculated one from the Alexandria database"}, "ground_state": {"method": "r²SCAN", "program": "dft", "energy_above_hull_meV_per_atom": 34, "magnetic_order": "ferromagnetic"}, "notes_on_the_results": {"notes": ["At Ca, Co1, Co2 and Co3, a coarser mesh of k-points may change the gradient by up to a quarter, or by 0.04 × 10²¹ V/m² where it is small."]}, "run_times": {"this_property": ["r²SCAN single point with electric field gradients, 2 runs (12 atoms, spin-polarised): 31 s (500 k-points) and 58 s (1,323 k-points) on 16 vCPUs (AMD EPYC)."]}}